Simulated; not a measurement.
{"formula": "La2Hf2O5Se2", "space_group": "I4/mmm", "property": "quasiparticle band gap", "method": {"name": "G₀W₀ from r²SCAN with the DFT code's correction for the incomplete basis and the self-energy's off-diagonal terms, without phonons or spin–orbit coupling, but for the values that name the coupling", "program": "The DFT code, with the basis correction and the off-diagonal terms from", "known_error": "In our tests on 3 compounds of La or Th, G₀W₀ from r²SCAN with the basis correction and the off-diagonal terms missed 3 measured band gaps by 0.4 eV on average (by 7% in the median) and by 0.6 at worst, and was always too wide. Spin–orbit coupling was included in those tests."}, "notes": ["For the gap with spin–orbit coupling, each band edge is moved as the coupling moves it in r²SCAN.", "Excitons absorb light below this gap: by some tens of meV in a covalent semiconductor, by up to several tenths of an eV in an oxide, and by 1 to 4 eV where molecular ions or separate groups, such as NO₂⁻ or VO₄³⁻, hold them.", "Coordinates of k are in the reciprocal axes of the conventional cell."], "caution": "Some of these results are doubtful; see the notes after them.", "values": {"band_gap_eV": 3.31, "gap_type": "direct, or nearly so", "valence_top_at": "near k = (0, 0, 0.67)", "conduction_bottom_at": "near k = (0, 0, 0.67)", "least_direct_gap_eV": 3.31, "numerical_error_eV": 0.25, "quasiparticle_weight_at_valence_top": 0.79, "quasiparticle_weight_at_conduction_bottom": 0.8, "gap_between_the_same_states_in_r²SCAN_eV": 2.27, "gap_between_the_same_states_with_bare_exchange_eV": 9.6, "band_gap_with_spin_orbit_eV": 3.16, "least_direct_gap_with_spin_orbit_eV": 3.16}, "structure": {"cell": {"a": 4.061, "c": 24.788}, "sites": [["La", "4e", 0, 0, 0.3361], ["Hf", "4e", 0, 0, 0.0779], ["O", "2a", 0, 0, 0], ["O", "8g", 0, 0.5, 0.0983], ["Se", "4e", 0, 0, 0.2037]], "relaxed_in": "r²SCAN", "starting_structure": "a calculated one from the Open Quantum Materials Database"}, "ground_state": {"method": "r²SCAN", "program": "dft", "energy_above_hull_meV_per_atom": 15, "band_gap_eV": 2.27, "band_gap_with_spin_orbit_eV": 2.13, "magnetic_order": "none"}, "notes_on_the_results": {"notes": ["Other k-points, in another valley or along a flat band, lie so near an edge in energy that whether the gap is direct is too close to tell. Taken at face value, the valence band is 0.17 eV lower at a point near k = (0.1, 0.1, 0) than at a point near k = (0, 0, 0.67).", "On 200 k-points, with the screening and the empty bands cut off at 100 eV, G₀W₀'s gap is an unconverged 3.57 eV between the two states that form the edges with the basis correction, but before the bands mix. Extrapolating the mesh, from 49 and 200 points, changes that by 0.00 eV. The DFT code's own correction for the incomplete basis, taken from two further runs on 49 k-points, one without it and one with it and with the program's own choice of bands and screening cutoff, changes it by −0.03 eV. The self-energy's off-diagonal terms, which let the bands mix, are from one more run on that mesh, with more bands, and change the gap by −0.23 eV. The numerical error is about ±0.25 eV, mostly from the basis. The basis's share of that error isn't measured for this crystal, but is taken as 40% of the correction, and at least 0.25 eV. That of the mixing is taken as 1% of the gap.", "r²SCAN can mix the empty f levels of La with the d levels, which the off-diagonal terms can undo.", "The weights Z, the gaps between the same states and any remark on the bands' order are for the states before they mix.", "The compact f levels of La converge very slowly with the basis in GW, so where they form a band edge, the gap rests on the DFT code's correction for that basis, and may be off by a few tenths of an eV.", "The quasiparticle equation is linearised, but for the off-diagonal terms' effect, which is the difference between its roots with and without them. The weights Z are from the runs without the basis correction.", "The DFT code gives the quasiparticle levels and their correction for the basis, and our own scripts extrapolate them in k-points and interpolate them onto a denser mesh of k-points."]}, "run_times": {"this_property": ["G₀W₀@r²SCAN quasiparticle energies with their ground state (11 atoms, 25 k-points, 532 bands, 100 eV screening cutoff): 34 s on 4 vCPUs (AMD EPYC).", "G₀W₀@r²SCAN quasiparticle energies with their ground state (11 atoms, 49 k-points, 532 bands, 100 eV screening cutoff): 26 s on 16 vCPUs (AMD EPYC).", "G₀W₀@r²SCAN quasiparticle energies with their ground state (11 atoms, 200 k-points, 532 bands, 100 eV screening cutoff): 84 s on 60 vCPUs (Intel Xeon).", "r²SCAN single point with band energies, 2 runs (11 atoms, 49 k-points): 7 s (bands at 14 k-points) and 8 s (bands at 21 k-points) on 4 vCPUs (AMD EPYC).", "G₀W₀@r²SCAN quasiparticle energies without the basis correction, with their ground state (11 atoms, 49 k-points, 532 bands, 100 eV screening cutoff): 1.7 min on 4 vCPUs (Intel Xeon).", "G₀W₀@r²SCAN quasiparticle energies with the basis correction, with their ground state (11 atoms, 49 k-points, 387 bands, 100 eV screening cutoff): 98 s on 4 vCPUs (Intel Xeon).", "G₀W₀@r²SCAN quasiparticle energies with the basis correction and off-diagonal terms, with their ground state (11 atoms, 49 k-points, 452 bands, 100 eV screening cutoff): 13 min on 4 vCPUs (Intel Xeon).", "r²SCAN+SOC single point with band energies (11 atoms, 49 k-points, with a search for the band edges over many further k-points): 14 s on 16 vCPUs (AMD EPYC).", "Together these used 2.7 vCPU-hours."]}}